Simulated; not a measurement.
{"material": "amorphous Ti₀.₉Sc₀.₁O₁.₉₅ on Ge", "family": "amorphous insulators on silicon, germanium and other cubic channels", "design": {"channel": "Ge", "host": "Ti", "guest": "Sc", "share": 0.1, "nitrogen": 0}, "what": "one periodic stack of amorphous Ti₀.₉Sc₀.₁O₁.₉₅ and Ge(001), with two interfaces", "formula": "Sc4Ti39Ge88O100", "method": "A stack is periodic, with two abrupt interfaces on Ge(001), and has no native oxide, interlayer, hydrogen or fixed charge. The insulator has just enough extra anions to take the electrons of the faces' cut bonds. The insulator was melted and quenched between the faces by the learned potential PET-MAD, with every mass set to 25 u, under restraints that keep the channel whole, its back bonds free of anions, the anions apart and the film unpolarised. Then r²SCAN relaxed it for up to about eight steps at one k-point, with the channel's inner planes held, and lined up the two sides by the potentials at their atoms. The insulator's edges are medians over 6 cells of the glass alone, which PET-MAD quenched and r²SCAN relaxed. They are from PBE0 with 1/ε∞ of exact exchange, in one snapshot of PET-MAD's zero-point and 300 K vibrations. The channel's edges are HSE06's at r²SCAN's lattice, with the valence edge raised as spin–orbit coupling raises r²SCAN's. The code is our DFT code, but for the channel's lattice and spin–orbit shift and the glass's ε∞, which are VASP's.", "check_against_measurements": {"summary": "This method failed its check, against internal photoemission from one group on 12 channels and photoemission from seven groups on silicon. Between channels, a change in the insulator's conduction edge over the channel's valence edge was 0.68 eV off (root mean square), where 0.5 was allowed and predicting no change gives 0.70. A change of insulator was 0.69 eV off for electrons, against 0.64, and 0.87 for holes, against 0.92. Without silica, both were about twice as far off as predicting no change. Against internal photoemission, the conduction edges of insulators other than silica lay 0.5 eV too low on silicon, on average, and 0.5 eV too high on germanium. Barriers for holes were 0.7 eV too high on average, and Al₂O₃'s and HfO₂'s on silicon 0.9 to 2.3 eV too high. Nine of the alloy channels weren't compared, SiGe among them. The channel's gap, which the barrier for electrons subtracts, is unchecked, as are the density, the permittivity and the bonds.", "properties": {}}, "caveats": ["The potential feels no long-range field, and it sets where the ions near the interface end up, and so the interface's dipole. Melting eight pairs again in r²SCAN moved their mean barriers by up to 0.7 eV, and the standard errors leave that out.", "A stack has a gap if r²SCAN gives it over 0.3 eV at its one k-point. The others are averaged in, and the mean is unsound if they are the majority.", "By our own rule, a cell is partly crystallised if its cations' strongest Bragg peak is over half a perfect crystal's. Glassy ones have 0.15 to 0.4 of it, and some lie between.", "The hybrid's gaps of these glasses can miss those of real films by about 2 eV either way. Silica's is 9.9 eV against a measured 8.9 (Afanas'ev and Stesmans, 2000)."], "this_stack": {"electron_barrier_ev": 1.997, "hole_barrier_ev": 2.157, "r2scan_gap_at_one_k_point_ev": 0.477}, "mean_of_all_stacks": {"electron_barrier_ev": 1.274, "hole_barrier_ev": 2.876, "percent_with_a_gap": 90.0}, "partly_crystallised": false, "strongest_bragg_peak_of_the_cations": 0.254, "mean_atom_of_the_channel_faces": {"bonds_to_insulator_anions": 1.875, "bonds_to_insulator_cations": 0.0, "bonds_along_the_face": 0.125, "share_with_under_four_bonds": 0.0}, "largest_force_left_ev_angstrom": 0.054, "quench_ps": 14.4, "structure_from_learned_potential": {"lattice_angstrom": [[11.361, 0.0, 0.0], [0.0, 11.361, 0.0], [0.0, 0.0, 31.379]], "sites_fractional": [["Ge", 0.9886, 0.9807, 0.4449], ["Ge", 0.2962, 0.2836, 0.4539], ["Ge", 0.9828, 0.4877, 0.4545], ["Ge", 0.2739, 0.7719, 0.4512], ["Ge", 0.493, 0.9761, 0.4521], ["Ge", 0.7829, 0.2525, 0.4525], ["Ge", 0.4632, 0.4448, 0.4611], ["Ge", 0.7781, 0.7789, 0.451], ["Ge", 0.133, 0.3764, 0.4117], ["Ge", 0.382, 0.1254, 0.4091], ["Ge", 0.1327, 0.8709, 0.4037], ["Ge", 0.3819, 0.6126, 0.4134], ["Ge", 0.6235, 0.3657, 0.4135], ["Ge", 0.8796, 0.1215, 0.4023], ["Ge", 0.6305, 0.8731, 0.4053], ["Ge", 0.8786, 0.6272, 0.4077], ["Ge", 0.0074, 0.2539, 0.363], ["Ge", 0.2531, 0.0051, 0.3624], ["Ge", 0.0018, 0.7481, 0.3615], ["Ge", 0.251, 0.5025, 0.3642], ["Ge", 0.504, 0.2491, 0.3632], ["Ge", 0.7482, 0.0009, 0.3605], ["Ge", 0.5002, 0.7436, 0.3643], ["Ge", 0.7461, 0.4989, 0.3655], ["Ge", 0.125, 0.125, 0.3168], ["Ge", 0.375, 0.375, 0.3168], ["Ge", 0.125, 0.625, 0.3168], ["Ge", 0.375, 0.875, 0.3168], ["Ge", 0.625, 0.125, 0.3168], ["Ge", 0.875, 0.375, 0.3168], ["Ge", 0.625, 0.625, 0.3168], ["Ge", 0.875, 0.875, 0.3168], ["Ge", 0.0, 0.0, 0.2715], ["Ge", 0.25, 0.25, 0.2715], ["Ge", 0.0, 0.5, 0.2715], ["Ge", 0.25, 0.75, 0.2715], ["Ge", 0.5, 0.0, 0.2715], ["Ge", 0.75, 0.25, 0.2715], ["Ge", 0.5, 0.5, 0.2715], ["Ge", 0.75, 0.75, 0.2715], ["Ge", 0.125, 0.375, 0.2263], ["Ge", 0.375, 0.125, 0.2263], ["Ge", 0.125, 0.875, 0.2263], ["Ge", 0.375, 0.625, 0.2263], ["Ge", 0.625, 0.375, 0.2263], ["Ge", 0.875, 0.125, 0.2263], ["Ge", 0.625, 0.875, 0.2263], ["Ge", 0.875, 0.625, 0.2263], ["Ge", 0.0, 0.25, 0.181], ["Ge", 0.25, 0.0, 0.181], ["Ge", 0.0, 0.75, 0.181], ["Ge", 0.25, 0.5, 0.181], ["Ge", 0.5, 0.25, 0.181], ["Ge", 0.75, 0.0, 0.181], ["Ge", 0.5, 0.75, 0.181], ["Ge", 0.75, 0.5, 0.181], ["Ge", 0.125, 0.125, 0.1358], ["Ge", 0.375, 0.375, 0.1358], ["Ge", 0.125, 0.625, 0.1358], ["Ge", 0.375, 0.875, 0.1358], ["Ge", 0.625, 0.125, 0.1358], ["Ge", 0.875, 0.375, 0.1358], ["Ge", 0.625, 0.625, 0.1358], ["Ge", 0.875, 0.875, 0.1358], ["Ge", 0.0002, 0.9965, 0.0891], ["Ge", 0.2475, 0.2514, 0.0894], ["Ge", 0.0033, 0.4974, 0.0873], ["Ge", 0.251, 0.7506, 0.0891], ["Ge", 0.5005, 0.9991, 0.0893], ["Ge", 0.7539, 0.2514, 0.0919], ["Ge", 0.4971, 0.5057, 0.0936], ["Ge", 0.7558, 0.7544, 0.0875], ["Ge", 0.1309, 0.374, 0.0392], ["Ge", 0.3734, 0.1249, 0.0457], ["Ge", 0.1306, 0.876, 0.0436], ["Ge", 0.3819, 0.6257, 0.0455], ["Ge", 0.6362, 0.3945, 0.0534], ["Ge", 0.8761, 0.1287, 0.0457], ["Ge", 0.6316, 0.8867, 0.0411], ["Ge", 0.8867, 0.6306, 0.0421], ["Ge", 0.0122, 0.2264, 0.9969], ["Ge", 0.2351, 0.0189, 0.9979], ["Ge", 0.0307, 0.7372, 0.9962], ["Ge", 0.2945, 0.4758, 0.9973], ["Ge", 0.5074, 0.2683, 0.0152], ["Ge", 0.7178, 0.0586, 0.9965], ["Ge", 0.5254, 0.7335, 0.0023], ["Ge", 0.7327, 0.528, 0.0009], ["Sc", 0.7369, 0.2793, 0.9339], ["O", 0.1582, 0.0533, 0.6888], ["O", 0.4623, 0.0576, 0.5831], ["O", 0.8621, 0.7084, 0.584], ["O", 0.0891, 0.9627, 0.8188], ["O", 0.0377, 0.4192, 0.9148], ["O", 0.6003, 0.685, 0.8354], ["O", 0.6441, 0.3114, 0.5483], ["Ti", 0.0184, 0.0405, 0.7192], ["O", 0.7854, 0.4463, 0.9561], ["O", 0.3452, 0.3139, 0.8657], ["Ti", 0.9464, 0.9525, 0.8426], ["O", 0.3508, 0.9142, 0.6482], ["Ti", 0.6867, 0.0003, 0.8927], ["O", 0.2259, 0.1614, 0.8222], ["O", 0.0125, 0.2913, 0.8336], ["O", 0.2795, 0.4788, 0.941], ["Sc", 0.0805, 0.5544, 0.812], ["Ti", 0.9042, 0.4947, 0.7206], ["Ti", 0.1573, 0.107, 0.5272], ["Ti", 0.1749, 0.7919, 0.5523], ["O", 0.4425, 0.8058, 0.9644], ["O", 0.3787, 0.1257, 0.6854], ["O", 0.2841, 0.3592, 0.6645], ["Ti", 0.4515, 0.6522, 0.8524], ["Ti", 0.9639, 0.8245, 0.6047], ["O", 0.0437, 0.8077, 0.655], ["O", 0.5067, 0.2961, 0.706], ["O", 0.2482, 0.9833, 0.5423], ["O", 0.4418, 0.5049, 0.8746], ["O", 0.9946, 0.8817, 0.7356], ["Ti", 0.7346, 0.0997, 0.7931], ["Ti", 0.7748, 0.2352, 0.5569], ["Ti", 0.4544, 0.7305, 0.6075], ["O", 0.5459, 0.9546, 0.9102], ["Ti", 0.8628, 0.7919, 0.7495], ["O", 0.7881, 0.8818, 0.8833], ["O", 0.9418, 0.453, 0.7754], ["O", 0.3607, 0.6011, 0.8072], ["O", 0.0866, 0.6826, 0.5757], ["O", 0.7219, 0.8224, 0.7273], ["O", 0.5525, 0.7507, 0.658], ["O", 0.0041, 0.5402, 0.5049], ["Ti", 0.7485, 0.6225, 0.8348], ["Ti", 0.9953, 0.2846, 0.6003], ["O", 0.3816, 0.6221, 0.6381], ["Sc", 0.6993, 0.714, 0.5575], ["Ti", 0.3649, 0.368, 0.7251], ["Ti", 0.3175, 0.971, 0.7042], ["O", 0.6292, 0.1949, 0.9881], ["O", 0.8535, 0.937, 0.6211], ["O", 0.2505, 0.1241, 0.6123], ["O", 0.7982, 0.1825, 0.5015], ["Sc", 0.9458, 0.5472, 0.5635], ["O", 0.7052, 0.7382, 0.4962], ["Ti", 0.4552, 0.6157, 0.6919], ["Ti", 0.7867, 0.0684, 0.6428], ["O", 0.8612, 0.1989, 0.614], ["Ti", 0.1337, 0.5525, 0.9211], ["O", 0.9946, 0.8118, 0.8713], ["O", 0.1468, 0.6483, 0.9753], ["O", 0.3264, 0.803, 0.5784], ["O", 0.4528, 0.7307, 0.7339], ["O", 0.7805, 0.638, 0.8937], ["O", 0.7999, 0.2433, 0.7935], ["O", 0.7089, 0.0855, 0.5788], ["Ti", 0.891, 0.7663, 0.9093], ["Ti", 0.9939, 0.2333, 0.8887], ["O", 0.8409, 0.9706, 0.7957], ["O", 0.6643, 0.0897, 0.8459], ["O", 0.59, 0.851, 0.5756], ["O", 0.3397, 0.5276, 0.7221], ["O", 0.5013, 0.4751, 0.5129], ["Ti", 0.5512, 0.1276, 0.6994], ["O", 0.8425, 0.712, 0.799], ["Ti", 0.398, 0.8941, 0.917], ["O", 0.4275, 0.3787, 0.9846], ["O", 0.7831, 0.4232, 0.6948], ["O", 0.2374, 0.8115, 0.7153], ["Ti", 0.6064, 0.4685, 0.5629], ["O", 0.9273, 0.2378, 0.9501], ["Ti", 0.141, 0.4467, 0.6568], ["O", 0.3786, 0.2073, 0.93], ["O", 0.6307, 0.1089, 0.7504], ["O", 0.0351, 0.1551, 0.7589], ["Ti", 0.3024, 0.7151, 0.7632], ["Ti", 0.4276, 0.3603, 0.9173], ["Ti", 0.3275, 0.9876, 0.5969], ["O", 0.543, 0.6288, 0.5753], ["O", 0.2354, 0.2766, 0.7389], ["O", 0.0648, 0.1911, 0.5625], ["O", 0.975, 0.6227, 0.9274], ["O", 0.3825, 0.7644, 0.8847], ["O", 0.9253, 0.6624, 0.7172], ["Ti", 0.1394, 0.2515, 0.7876], ["Ti", 0.5888, 0.0003, 0.5569], ["O", 0.1505, 0.6045, 0.6707], ["Ti", 0.5878, 0.8612, 0.698], ["O", 0.2797, 0.9725, 0.9478], ["O", 0.4784, 0.9608, 0.7211], ["O", 0.1636, 0.5919, 0.8687], ["O", 0.5687, 0.5132, 0.6981], ["Ti", 0.2478, 0.9796, 0.813], ["O", 0.8694, 0.3809, 0.4553], ["O", 0.0306, 0.4331, 0.6984], ["O", 0.743, 0.5366, 0.552], ["O", 0.93, 0.0874, 0.873], ["O", 0.1418, 0.6569, 0.7639], ["O", 0.7488, 0.0788, 0.9403], ["O", 0.6658, 0.2039, 0.6661], ["O", 0.1208, 0.1193, 0.9864], ["O", 0.9351, 0.8228, 0.9626], ["O", 0.8884, 0.0759, 0.6894], ["O", 0.0543, 0.9008, 0.566], ["Ti", 0.2881, 0.1625, 0.8842], ["O", 0.2529, 0.219, 0.502], ["O", 0.9245, 0.5255, 0.8488], ["O", 0.0873, 0.2657, 0.6503], ["O", 0.8861, 0.8831, 0.4687], ["O", 0.8333, 0.3342, 0.8825], ["O", 0.4219, 0.3712, 0.7822], ["O", 0.2775, 0.0187, 0.7596], ["O", 0.0558, 0.4497, 0.606], ["Ti", 0.8547, 0.3744, 0.8192], ["O", 0.1907, 0.4161, 0.805], ["Ti", 0.6366, 0.3763, 0.6739], ["O", 0.3314, 0.0079, 0.8673], ["O", 0.1397, 0.1882, 0.9023], ["Ti", 0.3455, 0.4356, 0.8237], ["Ti", 0.8904, 0.4961, 0.9054], ["O", 0.5641, 0.0197, 0.4985], ["O", 0.3857, 0.8712, 0.4676], ["O", 0.6276, 0.6301, 0.9794], ["O", 0.7239, 0.4741, 0.8167], ["O", 0.8891, 0.36, 0.5618], ["O", 0.0656, 0.0596, 0.4833], ["O", 0.61, 0.4213, 0.6204], ["Ti", 0.0985, 0.7289, 0.7009], ["O", 0.3053, 0.8266, 0.8024], ["Ti", 0.2313, 0.1936, 0.6631], ["O", 0.641, 0.9914, 0.6677], ["O", 0.5801, 0.3346, 0.9161], ["O", 0.1955, 0.7389, 0.497]]}, "structure_after_r2scan": {"lattice_angstrom": [[11.361, 0.0, 0.0], [0.0, 11.361, 0.0], [0.0, 0.0, 31.379]], "sites_fractional": [["Ge", 0.9864, 0.9823, 0.4459], ["Ge", 0.2945, 0.2867, 0.4539], ["Ge", 0.9783, 0.4869, 0.4558], ["Ge", 0.266, 0.7718, 0.452], ["Ge", 0.4846, 0.9765, 0.4528], ["Ge", 0.779, 0.2507, 0.4533], ["Ge", 0.4572, 0.4455, 0.4599], ["Ge", 0.7756, 0.783, 0.4537], ["Ge", 0.1304, 0.377, 0.4111], ["Ge", 0.3772, 0.1268, 0.4086], ["Ge", 0.1288, 0.8724, 0.4037], ["Ge", 0.3779, 0.6146, 0.4131], ["Ge", 0.6208, 0.3674, 0.4134], ["Ge", 0.8763, 0.1207, 0.4024], ["Ge", 0.6272, 0.8747, 0.4061], ["Ge", 0.8743, 0.6294, 0.4087], ["Ge", 0.0051, 0.2533, 0.3636], ["Ge", 0.2518, 0.0038, 0.3625], ["Ge", 0.9996, 0.7473, 0.3618], ["Ge", 0.2499, 0.5024, 0.3638], ["Ge", 0.5034, 0.2485, 0.3631], ["Ge", 0.7468, 0.9991, 0.3605], ["Ge", 0.499, 0.7435, 0.3648], ["Ge", 0.7456, 0.4985, 0.3661], ["Ge", 0.125, 0.125, 0.3168], ["Ge", 0.375, 0.375, 0.3168], ["Ge", 0.125, 0.625, 0.3168], ["Ge", 0.375, 0.875, 0.3168], ["Ge", 0.625, 0.125, 0.3168], ["Ge", 0.875, 0.375, 0.3168], ["Ge", 0.625, 0.625, 0.3168], ["Ge", 0.875, 0.875, 0.3168], ["Ge", 0.0, 0.0, 0.2715], ["Ge", 0.25, 0.25, 0.2715], ["Ge", 0.0, 0.5, 0.2715], ["Ge", 0.25, 0.75, 0.2715], ["Ge", 0.5, 0.0, 0.2715], ["Ge", 0.75, 0.25, 0.2715], ["Ge", 0.5, 0.5, 0.2715], ["Ge", 0.75, 0.75, 0.2715], ["Ge", 0.125, 0.375, 0.2263], ["Ge", 0.375, 0.125, 0.2263], ["Ge", 0.125, 0.875, 0.2263], ["Ge", 0.375, 0.625, 0.2263], ["Ge", 0.625, 0.375, 0.2263], ["Ge", 0.875, 0.125, 0.2263], ["Ge", 0.625, 0.875, 0.2263], ["Ge", 0.875, 0.625, 0.2263], ["Ge", 0.0, 0.25, 0.181], ["Ge", 0.25, 0.0, 0.181], ["Ge", 0.0, 0.75, 0.181], ["Ge", 0.25, 0.5, 0.181], ["Ge", 0.5, 0.25, 0.181], ["Ge", 0.75, 0.0, 0.181], ["Ge", 0.5, 0.75, 0.181], ["Ge", 0.75, 0.5, 0.181], ["Ge", 0.125, 0.125, 0.1358], ["Ge", 0.375, 0.375, 0.1358], ["Ge", 0.125, 0.625, 0.1358], ["Ge", 0.375, 0.875, 0.1358], ["Ge", 0.625, 0.125, 0.1358], ["Ge", 0.875, 0.375, 0.1358], ["Ge", 0.625, 0.625, 0.1358], ["Ge", 0.875, 0.875, 0.1358], ["Ge", 0.9975, 0.9972, 0.0893], ["Ge", 0.2448, 0.2506, 0.0895], ["Ge", 0.0006, 0.4979, 0.0878], ["Ge", 0.2484, 0.7504, 0.0894], ["Ge", 0.4985, 0.9994, 0.0899], ["Ge", 0.7511, 0.2526, 0.0922], ["Ge", 0.4943, 0.5073, 0.094], ["Ge", 0.754, 0.7548, 0.0879], ["Ge", 0.123, 0.3704, 0.0391], ["Ge", 0.3668, 0.1196, 0.0455], ["Ge", 0.1227, 0.8714, 0.0435], ["Ge", 0.3739, 0.6219, 0.0451], ["Ge", 0.6288, 0.3913, 0.0534], ["Ge", 0.8682, 0.1262, 0.0457], ["Ge", 0.6257, 0.8834, 0.0415], ["Ge", 0.8787, 0.6265, 0.0419], ["Ge", 0.0025, 0.2224, 0.997], ["Ge", 0.2251, 0.0151, 0.9986], ["Ge", 0.0205, 0.7327, 0.9963], ["Ge", 0.2863, 0.4686, 0.9985], ["Ge", 0.499, 0.2642, 0.0165], ["Ge", 0.7099, 0.0553, 0.9968], ["Ge", 0.5161, 0.7321, 0.0035], ["Ge", 0.7218, 0.5246, 0.0011], ["Sc", 0.7237, 0.2741, 0.9344], ["O", 0.1426, 0.0461, 0.6897], ["O", 0.4478, 0.0538, 0.5852], ["O", 0.8468, 0.6997, 0.5876], ["O", 0.0773, 0.9516, 0.8198], ["O", 0.0251, 0.4122, 0.9163], ["O", 0.5773, 0.6794, 0.8386], ["O", 0.632, 0.3077, 0.5454], ["Ti", 0.0021, 0.0296, 0.7196], ["O", 0.7728, 0.4409, 0.9566], ["O", 0.335, 0.3038, 0.8659], ["Ti", 0.9334, 0.9435, 0.8425], ["O", 0.3335, 0.9078, 0.6487], ["Ti", 0.6723, 0.9915, 0.8923], ["O", 0.2109, 0.1519, 0.8227], ["O", 0.998, 0.2849, 0.834], ["O", 0.2661, 0.4699, 0.9425], ["Sc", 0.0666, 0.5447, 0.8123], ["Ti", 0.8917, 0.4881, 0.7211], ["Ti", 0.1546, 0.1144, 0.5267], ["Ti", 0.158, 0.784, 0.5532], ["O", 0.4303, 0.8051, 0.9666], ["O", 0.3627, 0.1213, 0.6865], ["O", 0.2667, 0.352, 0.6653], ["Ti", 0.4265, 0.6463, 0.8535], ["Ti", 0.9486, 0.8188, 0.6066], ["O", 0.024, 0.8037, 0.6574], ["O", 0.4946, 0.2908, 0.7049], ["O", 0.2379, 0.9864, 0.5418], ["O", 0.4229, 0.4997, 0.8756], ["O", 0.9806, 0.8712, 0.7374], ["Ti", 0.7217, 0.0918, 0.7927], ["Ti", 0.7609, 0.2302, 0.557], ["Ti", 0.4374, 0.7237, 0.6076], ["O", 0.5319, 0.944, 0.9091], ["Ti", 0.8435, 0.7867, 0.7515], ["O", 0.7747, 0.8733, 0.8836], ["O", 0.9245, 0.4476, 0.7761], ["O", 0.3439, 0.5905, 0.8069], ["O", 0.0724, 0.6739, 0.5764], ["O", 0.704, 0.8171, 0.7279], ["O", 0.5354, 0.7448, 0.6574], ["O", 0.9919, 0.5352, 0.5069], ["Ti", 0.7256, 0.6176, 0.8368], ["Ti", 0.9814, 0.2808, 0.6006], ["O", 0.3634, 0.6161, 0.6383], ["Sc", 0.686, 0.7103, 0.56], ["Ti", 0.3507, 0.358, 0.7245], ["Ti", 0.302, 0.9664, 0.7042], ["O", 0.6214, 0.1907, 0.9896], ["O", 0.8362, 0.9305, 0.6204], ["O", 0.2352, 0.1194, 0.6127], ["O", 0.794, 0.179, 0.5019], ["Sc", 0.9285, 0.5418, 0.5654], ["O", 0.7033, 0.7453, 0.4992], ["Ti", 0.4403, 0.6076, 0.6916], ["Ti", 0.7713, 0.0632, 0.6428], ["O", 0.8505, 0.1899, 0.6137], ["Ti", 0.1206, 0.5452, 0.9219], ["O", 0.981, 0.8032, 0.8715], ["O", 0.1364, 0.6445, 0.9756], ["O", 0.3093, 0.7991, 0.5786], ["O", 0.4363, 0.7229, 0.7336], ["O", 0.7676, 0.6309, 0.8946], ["O", 0.7862, 0.2356, 0.7947], ["O", 0.6924, 0.0822, 0.5795], ["Ti", 0.8782, 0.7593, 0.9099], ["Ti", 0.9805, 0.2248, 0.8886], ["O", 0.8279, 0.9619, 0.7951], ["O", 0.6523, 0.0803, 0.8454], ["O", 0.5738, 0.8466, 0.5758], ["O", 0.3272, 0.517, 0.7217], ["O", 0.4923, 0.4774, 0.5116], ["Ti", 0.5366, 0.1211, 0.6991], ["O", 0.8185, 0.7082, 0.8011], ["Ti", 0.3823, 0.8871, 0.9178], ["O", 0.4181, 0.3738, 0.9856], ["O", 0.7722, 0.4154, 0.6945], ["O", 0.2205, 0.8058, 0.7169], ["Ti", 0.5947, 0.4636, 0.5619], ["O", 0.9153, 0.2294, 0.9506], ["Ti", 0.1247, 0.4438, 0.6587], ["O", 0.3619, 0.2015, 0.9315], ["O", 0.6176, 0.1034, 0.75], ["O", 0.0198, 0.1412, 0.7601], ["Ti", 0.288, 0.7094, 0.7635], ["Ti", 0.4126, 0.3534, 0.9175], ["Ti", 0.3115, 0.9836, 0.5971], ["O", 0.5301, 0.6221, 0.5768], ["O", 0.2196, 0.2658, 0.7391], ["O", 0.0578, 0.1972, 0.5613], ["O", 0.9628, 0.6159, 0.9283], ["O", 0.3575, 0.7558, 0.8876], ["O", 0.908, 0.6558, 0.7199], ["Ti", 0.1246, 0.2405, 0.7874], ["Ti", 0.5728, 0.9964, 0.5579], ["O", 0.1315, 0.5994, 0.6733], ["Ti", 0.5708, 0.8553, 0.6976], ["O", 0.2646, 0.9678, 0.9481], ["O", 0.4633, 0.9557, 0.721], ["O", 0.1512, 0.5813, 0.8692], ["O", 0.5579, 0.5092, 0.6965], ["Ti", 0.2362, 0.9707, 0.8139], ["O", 0.8741, 0.3724, 0.4524], ["O", 0.0198, 0.4214, 0.7014], ["O", 0.7296, 0.5341, 0.5508], ["O", 0.918, 0.0784, 0.8729], ["O", 0.1275, 0.6502, 0.765], ["O", 0.7343, 0.0705, 0.9403], ["O", 0.6528, 0.1974, 0.6657], ["O", 0.1114, 0.1159, 0.9882], ["O", 0.9246, 0.8177, 0.9628], ["O", 0.8712, 0.0651, 0.6902], ["O", 0.0452, 0.8948, 0.5693], ["Ti", 0.2746, 0.1549, 0.8849], ["O", 0.2535, 0.225, 0.5026], ["O", 0.913, 0.5171, 0.8497], ["O", 0.0702, 0.2575, 0.6504], ["O", 0.8867, 0.884, 0.4705], ["O", 0.8205, 0.3269, 0.8833], ["O", 0.4076, 0.36, 0.782], ["O", 0.264, 0.0098, 0.7605], ["O", 0.0351, 0.4463, 0.6088], ["Ti", 0.8394, 0.3683, 0.8201], ["O", 0.1768, 0.4065, 0.8053], ["Ti", 0.6255, 0.3701, 0.6732], ["O", 0.3189, 0.0006, 0.8682], ["O", 0.1263, 0.1807, 0.9031], ["Ti", 0.3315, 0.4251, 0.8234], ["Ti", 0.8788, 0.4896, 0.9058], ["O", 0.5531, 0.021, 0.4994], ["O", 0.3782, 0.8709, 0.4678], ["O", 0.6183, 0.6285, 0.9805], ["O", 0.7076, 0.4676, 0.8196], ["O", 0.8709, 0.3568, 0.5634], ["O", 0.0623, 0.065, 0.4833], ["O", 0.6039, 0.4128, 0.6192], ["Ti", 0.0802, 0.7254, 0.7038], ["O", 0.2958, 0.8168, 0.8043], ["Ti", 0.2128, 0.1881, 0.6637], ["O", 0.6256, 0.9851, 0.6676], ["O", 0.5656, 0.3269, 0.9172], ["O", 0.1812, 0.7396, 0.4963]]}, "definitions": "The barrier for holes is the channel's valence edge less the insulator's, and that for electrons is the insulator's conduction edge less the channel's. By our own rule, the glass's valence edge passes over one filled level for every 20 anions, which in oxides usually puts it 0.2 to 0.7 eV under the highest, and with nitrogen can put it further. Its conduction edge passes over up to as many empty levels that are spread over fewer than ten atoms.", "run_times": ["r²SCAN and HSE06 on the channel's crystal in our DFT code (8 atoms): 44 s on 16 vCPUs (Intel Xeon).", "melt, quench and vibrations of the glass with PET-MAD, 6 runs (106 atoms): 1,578 to 1,669 s each on 4 vCPUs (AMD EPYC).", "r²SCAN relaxation of the glass in our DFT code, 6 runs (106 atoms): 140 to 824 s each on 16 vCPUs (AMD EPYC, Intel Xeon).", "levels of the glass in our DFT code, once with HSE06 and twice with dielectric-dependent PBE0, 6 runs (106 atoms): 296 to 1,146 s each on 16 vCPUs (AMD EPYC, Intel Xeon).", "melt and quench of the insulator on the channel with PET-MAD, 10 runs (231 atoms): 574 to 2,072 s each on 16 vCPUs (AMD EPYC, Intel Xeon).", "r²SCAN relaxation of the stack in our DFT code, 10 runs (231 atoms): 263 to 1,031 s each on 16 vCPUs (AMD EPYC, Intel Xeon)."]}